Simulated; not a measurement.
{"formula": "GaBO3", "space_group": "R-3c", "property": "an insulator's optical gap, which is its quasiparticle gap less the exciton's binding", "method": {"name": "G₀W₀ with the Bethe–Salpeter equation, starting from the crystal as relaxed in r²SCAN", "program": "dft", "as_run": ["Optical gap by G₀W₀ and the Bethe–Salpeter equation, in the DFT code, from r²SCAN's states on its structure from r²SCAN. Spin–orbit coupling, phonons and the ions' screening are left out."], "by_quantity": ["optical gap: G₀W₀ and the Bethe–Salpeter equation, for the lowest exciton, which may be dark or indirect"], "in_general": "The lowest singlet exciton's binding energy is taken off G₀W₀'s gap from r²SCAN, which copper can make 1 eV too low. Spin–orbit coupling, phonons and the ions' screening are left out. The result missed 45 measured optical gaps above 3 eV by 0.4 eV on average, against HSE06's 0.8. It was 0.3 eV too high in d⁰ and f⁰ oxides under 5 eV, probably partly because our basis is incomplete, and averaged 0.3 too low above 5 eV. The DFT code calculates the quasiparticle levels and solves the equation. Our own scripts extrapolate both in k-points and basis, subtract the binding from the gap, and use the Wannier–Mott formula for an exciton that is too wide.", "caveats": ["No parameter was fitted to measurement, but r²SCAN is G₀W₀'s usual start here because it came nearest to measured gaps in tests, which may have included this crystal."]}, "notes": ["Optical gap by G₀W₀ and the Bethe–Salpeter equation, in the DFT code, from r²SCAN's states on its structure from r²SCAN. Spin–orbit coupling, phonons and the ions' screening are left out."], "structure": {"cell": {"a": 4.572, "c": 14.198}, "sites": [["Ga", "6b", 0, 0, 0], ["B", "6a", 0, 0, 0.25], ["O", "18e", 0.301, 0, 0.25]], "relaxed_in": "r²SCAN", "starting_structure": "a measured one from the Crystallography Open Database"}, "values": {"optical_gap_by_G₀W₀_and_the_Bethe–Salpeter_equation_in_eV": 6.77, "energy_of_the_lowest_direct_exciton_by_G₀W₀_and_the_Bethe–Salpeter_equation_in_eV": 6.77, "excess_of_the_least_direct_gap_over_the_band_gap_by_G₀W₀_before_the_exciton_in_eV": 0, "binding_energy_of_the_exciton_that_the_optical_gap_counts_in_eV": 0.5, "band_gap_by_G₀W₀_before_the_exciton_in_eV": 7.27, "is_found_to_have_a_dark_or_weak_lowest_exciton_with_no_bright_line_within_0.4_eV_(counted_as_no_if_its_brightness_isn't_calculated)": false}, "notes_on_the_results": {"notes": ["Band gap by G₀W₀: 7.27 eV, direct, at Γ. Other k-points, in another valley or along a flat band, lie so near an edge in energy that whether the gap is direct is too close to tell. Taken at face value, the valence band is 0.02 eV lower at a point near k = (0.13, 0, 0.33) than at Γ. Here k is in the reciprocal axes of the conventional cell.", "On r²SCAN's bands, all moved by one shift, the equation binds the lowest singlet exciton by 0.52 eV below the least direct gap, with an electronic permittivity of 3.22 in the random-phase approximation, after numerical corrections to the 0.56 and 0.52 eV that meshes of 216 and 512 k-points give. On G₀W₀'s own levels, by a run on a coarse mesh, that becomes 0.50 eV.", "The lowest singlet (2 states alike) is bright.", "Optical gap: 6.77 eV, with a numerical error of about 0.06 eV."], "on_the_method": {"uncertainty_of_the_calculation": {"optical gap": "0.06 eV"}}}, "run_times": {"this_calculation": ["G₀W₀@r²SCAN quasiparticle energies with their ground state, 5 runs (10 atoms): from 11 s (2×2×2 k-mesh, 229 bands, 100 eV screening cutoff) to 29 s (2×2×2 k-mesh, 858 bands, 260 eV screening cutoff) on 4 vCPUs (Intel Xeon), summing to 95 s.", "G₀W₀@r²SCAN quasiparticle energies with their ground state (10 atoms, 2×2×2 k-mesh, 1,599 bands, 400 eV screening cutoff): 32 s on 16 vCPUs (Intel Xeon).", "r²SCAN single point with band energies, 3 runs (10 atoms): from 5 s (100 k-points, bands at 9 k-points) to 13 s (448 k-points, bands at 28 k-points) on 4 vCPUs (Intel Xeon), summing to 29 s.", "r²SCAN DFPT permittivity and Born charges with their ground state (10 atoms, 196 k-points): 25 s on 16 vCPUs (AMD EPYC).", "BSE@r²SCAN singlet and triplet excitons with their ground state and RPA screening, 5 runs (10 atoms): from 7 s (4×4×4 k-mesh, 9 valence and 2 conduction bands, 69 empty bands in the screening, 50 eV screening cutoff) to 5.0 min (8×8×8 k-mesh, 9 valence and 2 conduction bands, 69 empty bands in the screening, 50 eV screening cutoff) on 16 vCPUs, summing to 7.6 min.", "BSE@G₀W₀@r²SCAN singlet exciton with its quasiparticle energies and ground state (10 atoms, 6×6×6 k-mesh, 9 valence and 2 conduction bands, 195 empty bands in the screening, 100 eV screening cutoff): 8.0 min on 16 vCPUs (AMD EPYC).", "Together these used 4.6 vCPU-hours."]}}